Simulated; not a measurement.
{"formula": "LaMg2Sb2", "space_group": "P-3m1", "property": "electron–phonon coupling and superconductivity", "method": {"name": "Harmonic phonons and their coupling to the electrons by linear response in PBEsol, with spin–orbit coupling, and then the isotropic Eliashberg equations, with an assumed μ* of 0.13, the conventional value (arXiv:cond-mat/9604124), which we take at the phonons' root mean square energy", "program": "dft", "known_error": "In our tests on 11 heavy superconductors it gave 0.4 to 3.4 times the measured transition temperatures, and typically 0.8 times."}, "notes": ["The mesh of phonons stands for a supercell 11 Å wide. The electrons' smearing of 0.4 eV, with which the phonons were calculated, can hide a weak charge-density wave. For the sums over the Fermi surface, the phonons and their coupling were interpolated onto a much denser mesh.", "A transition temperature of zero means that none was found down to 0.1 K.", "It's in PBEsol since we don't run r²SCAN's linear response with spin–orbit coupling."], "caution": "Some of these results are doubtful; see the notes after them.", "values": {"electron_phonon_coupling_lambda": 0.34, "lambda_by_the_element_that_moves": {"La": 0.11, "Mg": 0.06, "Sb": 0.17}, "three_lowest_branches_share_of_lambda_percent": 47, "most_strongly_coupled_share_of_the_zone_that_gives_half_of_lambda_percent": 41, "superconducting_temperature_K": 0.0, "superconducting_temperature_at_other_mu_star_K": {"0.10": 0.15, "0.16": 0}, "superconducting_temperature_anisotropic_K": 0.0, "sommerfeld_coefficient_with_phonon_enhancement_mJ_per_K2_per_mol_of_formula_units": 6.7, "states_of_both_spins_at_fermi_level_per_eV_per_atom": 0.43, "plasma_energy_eV": 3.2, "root_mean_square_fermi_speed_1e6_m_per_s": 0.51, "coupling_weighted_logarithmic_mean_phonon_energy_meV": 10, "coupling_weighted_root_mean_square_phonon_energy_meV": 13, "lambda_times_mean_square_phonon_energy_meV2": 60, "phonon_energy_below_which_half_of_lambda_lies_meV": 9.8, "highest_phonon_energy_meV": 31}, "structure": {"cell": {"a": 4.672, "c": 7.61}, "sites": [["La", "1a", 0, 0, 0], ["Mg", "2d", "1/3", "2/3", 0.3644], ["Sb", "2d", "1/3", "2/3", 0.7455]], "relaxed_in": "r²SCAN+rVV10", "starting_structure": "a calculated one from the Alexandria database"}, "ground_state": {"method": "r²SCAN+rVV10", "program": "dft", "energy_above_hull_meV_per_atom": 0, "magnetic_order": "none"}, "notes_on_the_results": {"notes": ["The values aren't for the structure given, but for the one to which it relaxes again in PBEsol without dispersion forces or spin–orbit coupling, where its volume is 1.8% smaller.", "With an eighth of the points on the mesh for the Fermi surface, λ comes out 5% higher. The full mesh's density of states is within 3% of the converged one. The phonons' own mesh wasn't refined. The phonons were calculated directly at none of the wavevectors that would double the primitive cell, so an instability there could be missed."]}, "run_times": {"this_property": ["PBEsol single point, 2 runs (5 atoms): 4 s (75 k-points) and 7 s (756 k-points) on 4 vCPUs (Intel Xeon).", "PBEsol relaxation (5 atoms, 320 k-points, 5 steps): 6 s on 4 vCPUs (Intel Xeon 6975P-C).", "PBEsol+SOC DFPT electron–phonon coupling with its ground state, Boltzmann resistivity and Eliashberg equations (5 atoms, 243 k-points, 9-point q-mesh, 4,608-point fine k- and q-mesh): 15 min on 60 vCPUs (AMD EPYC).", "Together these used 15 vCPU-hours."]}}